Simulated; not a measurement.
{"formula": "BaMgIrGa2", "space_group": "P4/mmm", "property": "relaxed structure and formation energy", "method": {"name": "r²SCAN", "program": "dft", "known_error": "On alloys and other crystals with few anions or none in our tests, it missed measured formation enthalpies by 0.05 eV per atom and volumes by 1.5% on average. Its competing phases and elements may have used one too. Put on one zero, their energies agreed within 0.13 meV per atom in nine of ten, but about one magnetic run in fifty ended in another state."}, "notes": ["A learned potential took the relaxation's first steps, and DFT finished it. No distortion of lower symmetry was looked for, except any that an order of spins or orbitals brings, so the crystal may be unstable against one.", "The hull is built from a list of measured and predicted phases of these elements, in the same method. Most of those were relaxed by a learned potential and then loosely by DFT, which in a few left the potential's cell as it was.", "In our tests the cohesive energies of 22 transition metals missed by 0.4 eV per atom on average, and a compound carries its elements' errors in proportion.", "The states at the Fermi level are averaged over about 0.1 eV.", "The formation energy is relative to bcc Ba, hcp Mg, fcc Ir and α-Ga.", "Our list of phases has no other structure of this formula, so none was compared."], "caution": "Some of these results are doubtful; see the notes after them.", "structure": {"cell": {"a": 4.85, "c": 5.033}, "sites": [["Ba", "1a", 0, 0, 0], ["Mg", "1c", 0.5, 0.5, 0], ["Ir", "1d", 0.5, 0.5, 0.5], ["Ga", "2e", 0, 0.5, 0.5]], "relaxed_in": "r²SCAN", "before_relaxation": {"source": "a calculated one from the Open Quantum Materials Database", "space_group": "P4/mmm", "cell": {"a": 4.894, "c": 5.068}, "sites": [["Ba", "1a", 0, 0, 0], ["Mg", "1c", 0.5, 0.5, 0], ["Ir", "1d", 0.5, 0.5, 0.5], ["Ga", "2e", 0, 0.5, 0.5]]}}, "values": {"formation_energy_eV_per_atom": -0.549, "energy_above_hull_meV_per_atom": 1, "cohesive_energy_eV_per_atom": 3.86, "band_gap_eV": 0.0, "states_at_fermi_level_per_eV_per_atom": 0.46, "unenhanced_sommerfeld_coefficient_mJ_per_K2_per_mol_of_atoms": 1.07, "density_g_per_cm3": 6.92, "volume_Å3_per_atom": 23.68, "magnetic_order": "ferromagnetic", "kind_of_order_is_decided_in_this_method": true, "net_moment_μB_per_formula_unit": 0.47, "formation_energy_with_spin_orbit_eV_per_atom": -0.543, "band_gap_with_spin_orbit_eV": 0.0, "states_at_fermi_level_with_spin_orbit_per_eV_per_atom": 0.46, "dimensions_of_bonding": 3, "is_polar": false, "nearest_neighbours_Å": {"Ir–Ga": 2.43, "Mg–Ir": 2.52, "Ba–Mg": 3.43}, "neighbours": {"Ba": "4 Mg at 3.43 Å and 8 Ga at 3.49 Å [cuboctahedron]", "Mg": "2 Ir at 2.52 Å (180° apart) and 4 Ba at 3.43 Å", "Ir": "4 Ga at 2.43 Å and 2 Mg at 2.52 Å", "Ga": "2 Ir at 2.43 Å (180° apart), 4 Ga at 3.43 Å, 4 Ba at 3.49 Å and 4 Mg at 3.49 Å"}, "lowest_mixture_of_other_formulas": [{"formula": "Mg2IrGa", "space_group": "P6_3/mmc", "share_of_atoms": 0.4, "formation_energy_eV_per_atom": -0.508, "structure_is_from": "Alexandria"}, {"formula": "Ba5Ga6", "space_group": "P6_3/mcm", "share_of_atoms": 0.275, "formation_energy_eV_per_atom": -0.515, "structure_is_from": "the Materials Project"}, {"formula": "BaIr2Ga2", "space_group": "Fddd", "share_of_atoms": 0.25, "formation_energy_eV_per_atom": -0.648, "structure_is_from": "OQMD"}, {"formula": "BaGa2", "space_group": "P6/mmm", "share_of_atoms": 0.075, "formation_energy_eV_per_atom": -0.577, "structure_is_from": "the Materials Project"}], "energy_above_that_mixture_meV_per_atom": 1}, "notes_on_the_results": {"notes": ["The values with spin–orbit coupling rest on a further run, with no atom moved and the spins started along c. All the others leave it out. The coupling's change in the states at the Fermi level is only rough, above all near a band's edge, since its tetrahedra aren't corrected for the bands' curvature.", "A first run with spin–orbit coupling lost most or all of the spin moments, or their order. So the values with the coupling are from a repeat from larger moments, which ended with a free energy 0.9 meV per atom lower. The first runs, with the coupling and without it, were on the DFT code, and the repeats on 0.2.0.", "DFT often gives a metal weak moments that the real one lacks, so this one's may not be real."]}, "run_times": {"relaxation_and_ground_state": ["The learned potential PET-MAD, first guess at the structure, which DFT may not use (5 atoms): 9 s on 4 vCPUs (AMD EPYC).", "r²SCAN single point, 11 runs: from 8 s (5 atoms, 250 k-points, light settings) to 29 s (5 atoms, 686 k-points, spin-polarised) on 4 vCPUs (AMD EPYC), summing to 2.7 min.", "r²SCAN relaxation (5 atoms, 320 k-points, spin-polarised, 5 steps): 30 s on 4 vCPUs (AMD EPYC).", "r²SCAN single point with band energies (5 atoms, 686 k-points, bands at 193 k-points, spin-polarised): 17 s on 16 vCPUs (AMD EPYC).", "r²SCAN single point with density of states (5 atoms, 216 k-points, 1,728-point k-mesh for the density of states, spin-polarised): 25 s on 4 vCPUs (AMD EPYC).", "r²SCAN+SOC single point with density of states (5 atoms, 216 k-points, 1,728-point k-mesh for the density of states): 67 s on 16 vCPUs (AMD EPYC).", "r²SCAN+SOC single point with density of states (5 atoms, 216 k-points, 1,728-point k-mesh for the density of states): 2.1 min on 4 vCPUs (Intel Xeon).", "Together these used 46 vCPU-minutes."]}}